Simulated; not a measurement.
{"formula": "Mn2CuAl3", "space_group": "Cmmm", "property": "orbital make-up of the electronic states", "method": {"name": "r²SCAN, with Löwdin's projections of the states", "program": "our DFT code", "known_error": "In our tests on 61 crystals, our DFT code and VASP agreed within 0.05 eV on a centre and 1 point on a share nine times in ten, but another choice of orbitals often changes a share by 10 to 60% of itself, and typically moves a centre by 0.1 eV, or by 0.3 for an early metal's d and 0.7 for a metal's p."}, "notes": ["Our DFT code projects the states on free atoms' orbitals, made orthogonal by Löwdin's method, and our own script averages over energy, so counts and shares are approximate.", "A shell's centre is the mean energy of the middle 80% of its filled states, over all its element's atoms, and its marks are the means around their 10% and 90% points. Its count includes its share of the bonds, so a formally empty shell has one too.", "Energies are from the Fermi level, and states are counted down to −12 eV, or −17 for Al 3p. A shell may have gaps between its marks, so its centre is a mean and needn't be a level. Weight in a distant band can pull a mark far out, and the centre too.", "Densities of states are of both spins, and are converged to about 5%, except beside narrow peaks and in dips. Those at the Fermi level are averaged over about 0.1 eV, so beside a steep edge they take in its tail.", "The rest of the states lies in shells that aren't named, such as most elements' outer s, or in no orbital, as between the atoms. Most metals' empty p shells aren't projected on, so their neighbours' counts and shares take in part of that weight.", "The remaining notes are on the crystal's structure and ground state.", "r²SCAN can give a metal moments that are too large, or that the real one lacks, and can choose the wrong order.", "r²SCAN's large moments on Mn made several metals' volumes over 5% too large in our tests."], "caution": "The crystal's structure or ground state is in some doubt; see the notes after the results.", "structure": {"cell": {"a": 3.873, "b": 11.742, "c": 3.561}, "sites": [["Mn", "4i", 0, 0.3339, 0], ["Cu", "2a", 0, 0, 0], ["Al", "2c", 0.5, 0, 0.5], ["Al", "4j", 0, 0.1667, 0.5]], "relaxed_in": "r²SCAN", "starting_structure": "a calculated one from the Alexandria database"}, "values": {"filled_shells": {"Mn 3d": {"electrons_per_atom": 5.9, "centre_eV": -2.47, "lower_mark_eV": -4.4, "upper_mark_eV": -0.7}, "Cu 3d": {"electrons_per_atom": 9.7, "centre_eV": -3.78, "lower_mark_eV": -4.8, "upper_mark_eV": -2.5}, "Al 3p": {"electrons_per_atom": 2.5, "centre_eV": -3.97, "lower_mark_eV": -7.9, "upper_mark_eV": -0.9}}, "states_at_the_fermi_level_per_eV_per_atom": 0.3, "mean_states_per_eV_per_atom_in_ranges_from_the_fermi_level": {"−1.5 to 0 eV": 0.54, "−0.3 to 0 eV": 0.37, "0 to 0.3 eV": 0.33, "0 to 1.5 eV": 0.43}, "shares_at_the_fermi_level_percent": {"Mn 3d": 54, "Al 3p": 28, "Cu 3d": 4, "the rest": 14}, "states_at_the_fermi_level_per_eV_per_atom_of_its_element": {"Mn 3d": 0.49, "Cu 3d": 0.076, "Al 3p": 0.17}}, "ground_state": {"method": "r²SCAN", "program": "our DFT code", "energy_above_hull_meV_per_atom": 9, "magnetic_order": "antiferromagnetic", "kind_of_order_is_decided_in_this_method": false}, "notes_on_the_results": {"notes": ["Within 1.5 eV of the Fermi level the density of states, per eV and atom and averaged over about 0.1 eV, is highest (0.66) at −0.80 eV. Within 1.5 eV of the Fermi level it is lowest (0.28) at +0.55 eV.", "The remaining notes are on the crystal's structure and ground state.", "The crystal's relaxation moved far from the starting structure.", "Another structure of this formula, one built by analogy with a form of Co₂CuAl₃, in space group P4/mmm, lies 6 meV per atom below the crystal.", "The magnetic order is undecided, since the lowest states are too close to rank with confidence.", "In its magnetic order, a distortion shifts atoms by up to 0.01 Å, which is averaged out in the structure that is given."]}, "run_times": {"this_property": ["Our DFT code, r²SCAN single point with density of states (24 atoms, 300 k-points, 1,620-point k-mesh for the density of states, spin-polarised): 98 s on 16 vCPUs (AMD EPYC)."]}}